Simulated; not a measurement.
{"formula": "Lu2Si2O7", "space_group": "C2/m", "property": "point defect", "of": {"defect": "N on O's site", "site": ["O", "2c", 0, 0, 0.5]}, "method": {"name": "r²SCAN supercell at one k-point, searched from several starting structures in PBEsol, relaxed in VASP, given its energies by single points in our DFT code, corrected for its size, and set against HSE06's band edges, with VASP's changes of energy in a larger supercell of 132 atoms", "program": "VASP 6.6.1 for the supercells' structures, with our DFT code for their energies, our DFT code for the band edges and the permittivity, and pydefect 0.10.1 for the correction", "known_error": "Twenty-four acceptors' levels were 0.26 eV from measured ones on average, and mostly too deep; formation energies were 0.5 eV off for Schottky and Frenkel pairs, nearly all in halides, and a like calculation of neutral oxygen vacancies was 0.8 eV off; those tests had no larger supercell, with which 21 acceptors' error fell from 0.22 to 0.16 eV. All those tests but the oxygen vacancies' had VASP's energies for the supercells, and not our DFT code's. The cells weren't relaxed again in our DFT code, which would usually change the energies only slightly. A capture's relaxation and emission peak are more sensitive to that."}, "notes": ["The remaining notes are on the crystal's structure and ground state.", "The gap in r²SCAN is typically 20 to 30% too narrow, by our tests."], "values": {"host_band_gap_eV": 6.54, "stable_charges": [1, 0, -1], "transition_levels": [{"charges": "+1/0", "above_valence_band_eV": 1.43, "below_conduction_band_eV": 5.11}, {"charges": "0/-1", "above_valence_band_eV": 2.88, "below_conduction_band_eV": 3.65}], "formation_energy_with_fermi_level_at_valence_band_top_eV": {"+1": 0.89, "0": 2.32, "-1": 5.21}, "formation_energy_with_fermi_level_in_mid_gap_eV": 1.94, "growth_for_these_energies": {"favours_the_defect": "most", "chemical_potentials_from_elements_at_0_K_eV": {"N": -1.03, "O": -3.88}, "in_equilibrium_with": ["N₂ gas at 1000 K and 1 bar", "solid Si₃N₄ from the Materials Project", "solid Lu₂SiO₅ from the Materials Project"]}, "unpaired_electrons": {"+1": 2, "0": 1, "-1": 0}, "capture_of_a_carrier": {"charge_before": 0, "captures": "electron", "zero_phonon_line_eV": 3.65, "relaxation_energy_eV": 1.28, "mean_phonon_energy_meV": 84, "huang_rhys_factor": null, "classical_barrier_to_nonradiative_capture_eV": null, "emission_peak_if_radiative_eV": 2.38, "emission_width_at_300_K_eV": 0.8}}, "structure": {"cell": {"a": 6.758, "b": 8.831, "c": 4.727, "beta": 102.09}, "sites": [["Lu", "4g", 0, 0.3076, 0], ["Si", "4i", 0.22, 0, 0.4113], ["O", "2c", 0, 0, 0.5], ["O", "4i", 0.3846, 0, 0.7153], ["O", "8j", 0.2362, 0.1515, 0.2197]], "relaxed_in": "r²SCAN", "starting_structure": "a measured one from the Crystallography Open Database"}, "ground_state": {"method": "r²SCAN", "program": "our DFT code", "energy_above_hull_meV_per_atom": 0, "magnetic_order": "none"}, "notes_on_the_results": {"notes": ["Charges from +1 to −1 were calculated, in a supercell of 66 atoms whose images lie 9.5 Å apart. There, at one mean-value k-point, away from Γ, VASP relaxed 69 defect structures with PBEsol, and then, with r²SCAN, the best at each charge that the defect held. A relaxation stops, often at its first step in the second functional, once it is predicted to gain under 4 meV more in the first or 8 meV in the second, and that gain is counted. One that runs out of steps may have up to 50 meV left. The size correction (after Kumagai and Oba) uses a static permittivity of 7.8 to 9.3 by axis. Each of three sites of O had its own search through the charges. The numbers here are for the site O1, on which the defect costs least in r²SCAN, to within 0.05 eV, at a charge of 0.", "Aligned by the mean electrostatic potential, HSE06's valence-band top lies 0.88 eV below r²SCAN's, and its conduction-band bottom 0.34 eV above r²SCAN's, whose gap is 5.31 eV with the supercell's settings. Unless it is said below, a deep level stays put while those edges move, so its depth changes by that edge's shift.", "The formation energies and levels are from single points in our DFT code with r²SCAN, at the same k-point, on the structures that VASP relaxed: the perfect cell's and the defect's at charges of +1, 0 and −1. The elements' energies are our DFT code's too, as the chemical potentials are. The structures, the spins, the orbitals that decide which states count, the changes in the larger supercell and the relaxation that follows a capture are VASP's. So are r²SCAN's own gap and band edges above. Any other structure's energy is VASP's, plus the two codes' difference at the nearest of those charges.", "With r²SCAN, VASP also relaxed the states that are stable or nearly so in a larger supercell, of 132 atoms whose images lie 12.6 Å apart, and corrected them likewise. That changed their energies by +0.03 eV at +1, 0.00 eV at 0 and +0.01 eV at −1. The results include those changes, while the structures, the relaxation that follows a capture and any other state's energy are the first cell's. Counting from the valence-band top, the first cell alone gave (+1/0) at 1.46 eV; (0/−1) at 2.87 eV.", "At a charge of −1, it has 2 Si at 1.62 Å, where O had 2 Si at 1.63 Å. At a charge of 0, with one unpaired electron and 73% of the atoms' spin on one N, it has 2 Si at 1.69 Å, where O had 2 Si at 1.63 Å. At a charge of +1, with two unpaired electrons and 70% of the atoms' spin on one N, it has 2 Si at 1.78 Å, where O had 2 Si at 1.63 Å.", "At a charge of 0 the defect can capture an electron from the conduction-band bottom, which frees 3.65 eV. The atoms then move, by 2.5 amu^½ Å in mass-weighted distance, and give 1.28 eV to phonons, so the emission peaks at 2.38 eV. Of that relaxation, 0.44 eV is the correction for the cell's size, mostly for the ions' polarisation beyond it. The motion and its forces are only those within the cell. By the forces that set off that motion, the phonons' mean energy is 84 meV. That makes the band 0.77 eV wide at half its height in the cold, and 0.80 eV at 300 K. The classical barrier to capture and the Huang–Rhys factor are too sensitive to the small forces that were left on the initial structure to be given. Any error in HSE06's gap passes into these energies. Stiff modes rule the phonons' mean energy, so a Huang–Rhys factor made from it would be a lower bound. In our tests in GaN, this method's emission peaks were 0.15 to 0.9 eV too low.", "The levels on the other sites are only for information, and are from r²SCAN's energies in the first supercell, counted from HSE06's valence-band top. On O3 it costs 0.27 eV more in mid-gap, and has (+3/+2) at 0.82 eV; (+2/0) at 1.58 eV; (0/−1) at 2.95 eV. On O2 it costs 0.47 eV more in mid-gap, and has (+3/+2) at 1.12 eV; (+2/+1) at 1.19 eV; (+1/0) at 1.60 eV; (0/−1) at 3.28 eV.", "N₂ and O₂ are taken as no richer than at 1000 K and 1 bar, and all else is at 0 K. With the Fermi level less than 1.33 eV below the conduction-band bottom its energy is below zero, so it would form until it had pushed the Fermi level back.", "Each charge's spin was chosen in PBEsol, at a k-point that splits degenerate levels, so a higher one may be the true one. Only the nearest neighbours are listed, so longer bonds may be left out. An element's sites are numbered in the order in which the structure lists them. HSE06 often makes so wide a gap too narrow, by a few tenths of an eV or, in the widest, by over 2 eV, so levels may lie further from one edge or both than is given, and one just inside the true gap may be missed. The edges' error also passes into the formation energies of charged states, and of those with a shallow or localised carrier."]}, "run_times": {"this_property": ["Our DFT code, r²SCAN single point, 5 runs: from 6 s (11 atoms, 75 k-points) to 91 s (66 atoms, 1 k-point, spin-polarised) on 4 vCPUs (Intel Xeon), summing to 4.3 min.", "Our DFT code, HSE06 single point with band energies (11 atoms, 36 k-points, bands at 4 k-points): 41 s on 16 vCPUs (AMD EPYC).", "Our DFT code, r²SCAN single point with band energies (11 atoms, 144 k-points, bands at 4 k-points): 12 s on 4 vCPUs (AMD EPYC).", "Our DFT code, r²SCAN DFPT Γ-point phonons, permittivity and Born charges with their ground state (11 atoms, 75 k-points, further k-points of its own for the field's response): 27 s on 16 vCPUs (AMD EPYC).", "pydefect, finite-size charge corrections, 74 runs: 2 to 4 s each on 4 vCPUs, summing to 2.9 min.", "Its runs, timed or not, include those on the perfect crystal, and any on an element, but not those behind its hull of competing phases."]}}